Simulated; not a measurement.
{"formula": "RbSb", "space_group": "P2_12_12_1", "property": "relaxed structure and ground state", "method": {"name": "HSEsol", "program": "dft", "in_general": "The crystal is relaxed with density functional theory in a plane-wave PAW code, using HSEsol, a hybrid of PBEsol with a quarter of exact exchange at short range, with spin. DFT starts from a learned potential's guess (PET-MAD or PET-OMat) where that lies near the starting structure, and from the starting structure too where the guess goes far. A few collinear magnetic orders are tried wherever a moment survives, and the relaxation keeps the starting symmetry unless such an order lowers it. All this is at 0 K, for perfectly ordered crystals, without zero-point energy, spin–orbit coupling, a Hubbard U or long-range dispersion forces. Here r²SCAN relaxes each crystal first and searches its magnetic orders. HSEsol then relaxes it again on a coarser k-mesh, and its energy is corrected to the usual mesh by the change that r²SCAN shows between the two. In HSE06, where we tested it, that leaves an error of about 2 meV per atom in an insulator, and up to 20 in a metal. Where both functionals give a crystal no moments and a gap of over 0.15 eV, and r²SCAN shows that the coarser mesh displaces its structure, that is corrected in the same way.", "caveats": ["HSEsol keeps HSE06's screening length, which HSE06's authors chose partly by its agreement with 13 solids' measured band gaps, and this crystal may have been among them."]}, "values": {"volume_Å3_per_atom": 41.71, "density_g_per_cm3": 4.13, "formation_energy_eV_per_atom": -0.489, "band_gap_eV": 1.1, "least_direct_gap_eV": 1.1, "magnetic_order": "none"}, "structure": {"cell": {"a": 7.145, "b": 7.329, "c": 12.742}, "sites": [["Rb", "4a", 0.0951, 0.1012, 0.4184], ["Rb", "4a", 0.1705, 0.3441, 0.7876], ["Sb", "4a", 0.0922, 0.5552, 0.5338], ["Sb", "4a", 0.1717, 0.1724, 0.1188]], "relaxed_in": "HSEsol", "starting_structure": "a measured one from the Crystallography Open Database", "before_relaxation": {"space_group": "P2_12_12_1", "cell": {"a": 7.197, "b": 7.315, "c": 12.815}, "sites": [["Rb", "4a", 0.0926, 0.1028, 0.4169], ["Rb", "4a", 0.1744, 0.3443, 0.7866], ["Sb", "4a", 0.0897, 0.5551, 0.5341], ["Sb", "4a", 0.174, 0.1701, 0.1194]]}}, "measured": ["Measured at an unlisted temperature: a = 7.197 Å, b = 7.315 Å and c = 12.815 Å (Zeitschrift für Naturforschung B 34, 1678, 1979; COD 7221396). The relaxed volume is 1.1% smaller. In the measured cell, the relaxed fractional coordinates put every atom within 0.04 Å of its measured place."], "notes_on_the_results": {"notes": ["Relaxed RbSb: space group P2_12_12_1, 16 atoms in the primitive cell, 41.71 Å³ per atom, 4.13 g/cm³", "Neighbours: Rb1 has 7 Sb at 3.64 to 4.26 Å and 6 Rb (2 at 4.03 and 4 at 4.60 to 4.70 Å) [1 more Sb at 4.62 Å]. Rb2 has 8 Sb (5 at 3.63 to 3.78 and 3 at 4.30 to 4.50 Å) and 6 Rb at 4.03 to 4.70 Å. Sb1 has 2 Sb at 2.83 and 2.84 Å (116° apart) and 6 Rb at 3.63 to 3.82 Å [1 more Rb at 4.26 Å]. Sb2 has 2 Sb at 2.83 and 2.84 Å (110° apart) and 8 Rb at 3.65 to 4.50 Å [1 more Rb at 4.62 Å].", "Formation energy: −0.489 eV per atom, from bcc Rb (space group Im-3m) and rhombohedral Sb (space group R-3m).", "Magnetism: no moments.", "r²SCAN had relaxed the crystal to 43.42 Å³ per atom.", "Band gap (HSEsol): 1.10 eV, direct, at Γ. On this structure r²SCAN's gap is 0.89 eV, and direct."]}, "run_times": {"this_calculation": ["r²SCAN single point, 3 runs (16 atoms): from 19 s (18 k-points) to 49 s (18 k-points, spin-polarised) on 4 vCPUs (Intel Xeon), summing to 1.8 min.", "r²SCAN relaxation, 2 runs (16 atoms): 11 s (75 k-points, 2 steps) and 15 s (36 k-points, 6 steps) on 16 vCPUs (AMD EPYC).", "HSEsol relaxation (16 atoms, 18 k-points, 7 steps): 7.5 min on 32 vCPUs (AMD EPYC).", "r²SCAN single point with band energies (16 atoms, 36 k-points, bands at 72 k-points): 59 s on 16 vCPUs (Intel Xeon).", "r²SCAN single point with band energies (16 atoms, 36 k-points, bands at 4 k-points): 27 s on 4 vCPUs (Intel Xeon).", "HSEsol single point (16 atoms, 24 k-points): 73 s on 32 vCPUs (AMD EPYC).", "Together these used 5.1 vCPU-hours."]}}